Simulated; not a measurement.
{"material": "amorphous Y₀.₆Zr₀.₄O₁.₇ on Si", "family": "amorphous insulators on silicon, germanium and other cubic channels", "design": {"channel": "Si", "host": "Y", "guest": "Zr", "share": 0.4, "nitrogen": 0}, "what": "one cell of amorphous Y₀.₆Zr₀.₄O₁.₇", "formula": "Y22Zr15O63", "method": "Quenched from the melt with the learned potential PET-MAD, which also gave the vibrations, and relaxed with its cell in r²SCAN (our DFT code). The gap with vibrations is from one snapshot, so its difference from the gap at rest is noisy. A gap is at Γ. It passes over one filled level for every 20 anions, and up to as many empty ones that are spread over fewer than ten atoms. The optical permittivity is from r²SCAN in VASP.", "check_against_measurements": {"summary": "This method failed its check, against internal photoemission from one group on 12 channels and photoemission from seven groups on silicon. Between channels, a change in the insulator's conduction edge over the channel's valence edge was 0.68 eV off (root mean square), where 0.5 was allowed and predicting no change gives 0.70. A change of insulator was 0.69 eV off for electrons, against 0.64, and 0.87 for holes, against 0.92. Without silica, both were about twice as far off as predicting no change. Against internal photoemission, the conduction edges of insulators other than silica lay 0.5 eV too low on silicon, on average, and 0.5 eV too high on germanium. Barriers for holes were 0.7 eV too high on average, and Al₂O₃'s and HfO₂'s on silicon 0.9 to 2.3 eV too high. Nine of the alloy channels weren't compared, SiGe among them. The channel's gap, which the barrier for electrons subtracts, is unchecked, as are the density, the permittivity and the bonds.", "properties": {}}, "caveats": ["By our own rule, a cell is partly crystallised if its cations' strongest Bragg peak is over half a perfect crystal's. Glassy ones have 0.15 to 0.4 of it, and some lie between.", "The hybrid's gaps of these glasses can miss those of real films by about 2 eV either way. Silica's is 9.9 eV against a measured 8.9 (Afanas'ev and Stesmans, 2000)."], "quench_ps": 14.1, "partly_crystallised": false, "density_g_cm3": 5.13, "optical_permittivity_zz": 4.085, "gap_ev": {"r2scan": 4.281, "hse06": 5.325, "dielectric_dependent_pbe0": 6.028, "dielectric_dependent_pbe0_with_vibrations": 5.813}, "cations": {"Y": {"anions_around": 6.591, "median_bond_angstrom": 2.292}, "Zr": {"anions_around": 6.2, "median_bond_angstrom": 2.115}}, "largest_force_left_ev_angstrom": 0.027, "structure_from_learned_potential": {"lattice_angstrom": [[11.211, 0.0, 0.0], [0.0, 11.211, 0.0], [0.0, 0.0, 11.211]], "sites_fractional": [["O", 0.7903, 0.6699, 0.9801], ["Zr", 0.4644, 0.6172, 0.7989], ["O", 0.9169, 0.0887, 0.3716], ["O", 0.7683, 0.3063, 0.466], ["Y", 0.101, 0.4715, 0.4277], ["Zr", 0.3007, 0.2119, 0.898], ["O", 0.4449, 0.5721, 0.2012], ["Y", 0.6143, 0.6405, 0.1102], ["O", 0.1574, 0.4116, 0.2484], ["O", 0.5486, 0.0533, 0.9956], ["Y", 0.8839, 0.2611, 0.633], ["O", 0.387, 0.2238, 0.7347], ["O", 0.7227, 0.7822, 0.5102], ["O", 0.0998, 0.6838, 0.21], ["O", 0.6705, 0.4669, 0.2014], ["Y", 0.6961, 0.0688, 0.852], ["Y", 0.3122, 0.275, 0.55], ["Y", 0.3181, 0.7242, 0.1669], ["O", 0.1524, 0.9847, 0.3234], ["Y", 0.8499, 0.5112, 0.8485], ["O", 0.2122, 0.1021, 0.5827], ["O", 0.2366, 0.8641, 0.0463], ["Zr", 0.7705, 0.363, 0.0866], ["Y", 0.552, 0.3485, 0.7974], ["O", 0.5269, 0.569, 0.9552], ["O", 0.5137, 0.9845, 0.7612], ["O", 0.0019, 0.8287, 0.769], ["O", 0.9762, 0.0945, 0.6073], ["O", 0.9569, 0.424, 0.7121], ["Zr", 0.5995, 0.2155, 0.5174], ["Zr", 0.8096, 0.4666, 0.3524], ["O", 0.4789, 0.0298, 0.2291], ["Y", 0.3514, 0.0023, 0.3722], ["O", 0.1347, 0.2493, 0.8138], ["O", 0.8658, 0.1867, 0.8371], ["O", 0.8602, 0.3206, 0.2489], ["O", 0.5149, 0.6997, 0.6314], ["O", 0.42, 0.9015, 0.536], ["O", 0.9896, 0.8462, 0.4843], ["Zr", 0.072, 0.1215, 0.4515], ["Y", 0.15, 0.46, 0.7593], ["Y", 0.9962, 0.7006, 0.6127], ["Y", 0.1548, 0.7338, 0.8913], ["O", 0.6639, 0.2241, 0.6908], ["O", 0.3993, 0.3237, 0.1935], ["O", 0.4925, 0.7988, 0.0869], ["Zr", 0.77, 0.1753, 0.3087], ["O", 0.7698, 0.9326, 0.9769], ["Y", 0.3801, 0.4602, 0.0387], ["Zr", 0.008, 0.2151, 0.9397], ["O", 0.2784, 0.0399, 0.839], ["O", 0.3664, 0.7581, 0.8414], ["O", 0.9173, 0.5496, 0.4648], ["O", 0.9594, 0.8633, 0.2416], ["O", 0.9353, 0.3753, 0.0074], ["O", 0.1441, 0.6662, 0.4723], ["O", 0.6916, 0.0556, 0.4832], ["Zr", 0.9014, 0.7228, 0.1399], ["Y", 0.8257, 0.9072, 0.3888], ["O", 0.3638, 0.4716, 0.8081], ["O", 0.0669, 0.1706, 0.1213], ["O", 0.2464, 0.1961, 0.3625], ["Y", 0.5125, 0.4286, 0.3253], ["O", 0.7374, 0.7649, 0.2079], ["O", 0.8974, 0.548, 0.1951], ["Zr", 0.6779, 0.6258, 0.5886], ["O", 0.8201, 0.6639, 0.7166], ["Y", 0.0875, 0.0083, 0.7362], ["Zr", 0.2161, 0.2503, 0.1897], ["O", 0.7426, 0.013, 0.2502], ["O", 0.6597, 0.5347, 0.4338], ["O", 0.6928, 0.2073, 0.1141], ["O", 0.9875, 0.8054, 0.003], ["O", 0.2967, 0.8025, 0.3508], ["Zr", 0.8453, 0.8132, 0.8625], ["O", 0.6195, 0.5173, 0.7258], ["O", 0.3176, 0.1323, 0.0711], ["Y", 0.0776, 0.968, 0.1031], ["O", 0.0371, 0.5704, 0.9029], ["Zr", 0.3608, 0.0221, 0.6682], ["O", 0.5909, 0.2399, 0.3223], ["O", 0.2457, 0.6012, 0.0289], ["O", 0.0333, 0.2917, 0.4785], ["O", 0.217, 0.4377, 0.5753], ["O", 0.4616, 0.2884, 0.9631], ["Y", 0.3043, 0.7412, 0.5722], ["Y", 0.4003, 0.9239, 0.949], ["Zr", 0.1071, 0.8029, 0.3513], ["Y", 0.6118, 0.9128, 0.6004], ["O", 0.2108, 0.3466, 0.0129], ["Y", 0.0803, 0.5023, 0.0901], ["O", 0.706, 0.3918, 0.9237], ["O", 0.2287, 0.8861, 0.6668], ["O", 0.4461, 0.1197, 0.5228], ["O", 0.0408, 0.0392, 0.9267], ["O", 0.1698, 0.648, 0.7098], ["Y", 0.6393, 0.9282, 0.1252], ["O", 0.7521, 0.9175, 0.7442], ["Zr", 0.5015, 0.1779, 0.1323], ["O", 0.4838, 0.3604, 0.509]]}, "structure_after_r2scan": {"lattice_angstrom": [[11.125, -0.468, -0.135], [-0.468, 11.391, 0.024], [-0.135, 0.024, 11.085]], "sites_fractional": [["O", 0.7753, 0.684, 0.9691], ["Zr", 0.4776, 0.6092, 0.8011], ["O", 0.9121, 0.0809, 0.3588], ["O", 0.7747, 0.3142, 0.4855], ["Y", 0.1107, 0.4762, 0.4316], ["Zr", 0.2837, 0.1928, 0.8957], ["O", 0.443, 0.5717, 0.2016], ["Y", 0.6214, 0.6394, 0.1182], ["O", 0.1672, 0.4167, 0.2538], ["O", 0.5452, 0.0579, 0.985], ["Y", 0.898, 0.2574, 0.6395], ["O", 0.3836, 0.2189, 0.736], ["O", 0.7239, 0.7842, 0.4989], ["O", 0.1038, 0.6767, 0.2027], ["O", 0.6639, 0.4581, 0.2028], ["Y", 0.6942, 0.0696, 0.8383], ["Y", 0.3001, 0.2773, 0.559], ["Y", 0.3252, 0.7209, 0.1551], ["O", 0.1557, 0.9894, 0.3243], ["Y", 0.8371, 0.5163, 0.8502], ["O", 0.2071, 0.0921, 0.5812], ["O", 0.2479, 0.8554, 0.0305], ["Zr", 0.7734, 0.3569, 0.1023], ["Y", 0.5465, 0.3459, 0.8073], ["O", 0.5293, 0.5618, 0.9626], ["O", 0.5181, 0.9798, 0.7483], ["O", 0.9968, 0.8326, 0.7639], ["O", 0.97, 0.0873, 0.6013], ["O", 0.959, 0.4225, 0.7377], ["Zr", 0.5951, 0.2346, 0.5304], ["Zr", 0.8072, 0.4605, 0.3609], ["O", 0.4733, 0.033, 0.2172], ["Y", 0.3531, 0.0098, 0.3663], ["O", 0.1391, 0.255, 0.7937], ["O", 0.8783, 0.1735, 0.8333], ["O", 0.8544, 0.316, 0.2688], ["O", 0.5204, 0.6993, 0.6304], ["O", 0.4148, 0.9022, 0.5305], ["O", 0.9989, 0.8418, 0.4723], ["Zr", 0.0687, 0.1161, 0.4486], ["Y", 0.1606, 0.457, 0.7596], ["Y", 0.9971, 0.7041, 0.6063], ["Y", 0.1392, 0.7378, 0.8955], ["O", 0.6601, 0.2337, 0.7076], ["O", 0.397, 0.3205, 0.1901], ["O", 0.5051, 0.7968, 0.0741], ["Zr", 0.7543, 0.1608, 0.3307], ["O", 0.7707, 0.9457, 0.9691], ["Y", 0.3717, 0.4559, 0.0366], ["Zr", 0.0161, 0.2249, 0.9432], ["O", 0.2924, 0.028, 0.8357], ["O", 0.3714, 0.7422, 0.817], ["O", 0.9316, 0.5464, 0.464], ["O", 0.9813, 0.8549, 0.2265], ["O", 0.9342, 0.3661, 0.0147], ["O", 0.1593, 0.6739, 0.4742], ["O", 0.6848, 0.0849, 0.5005], ["Zr", 0.9159, 0.716, 0.1176], ["Y", 0.8387, 0.8841, 0.3598], ["O", 0.3652, 0.467, 0.8103], ["O", 0.0537, 0.1691, 0.1286], ["O", 0.2417, 0.2038, 0.3673], ["Y", 0.5056, 0.4268, 0.3276], ["O", 0.7585, 0.7685, 0.1984], ["O", 0.8866, 0.5392, 0.1864], ["Zr", 0.6764, 0.6312, 0.5859], ["O", 0.822, 0.6609, 0.7071], ["Y", 0.0873, 0.0086, 0.7301], ["Zr", 0.2097, 0.253, 0.1954], ["O", 0.7042, 0.9927, 0.2883], ["O", 0.6631, 0.5328, 0.435], ["O", 0.6897, 0.1932, 0.1327], ["O", 0.9884, 0.8362, 0.994], ["O", 0.3016, 0.8201, 0.3164], ["Zr", 0.8391, 0.8235, 0.8586], ["O", 0.6217, 0.5184, 0.732], ["O", 0.2935, 0.1276, 0.0834], ["Y", 0.1077, 0.9793, 0.0988], ["O", 0.9936, 0.6073, 0.9558], ["Zr", 0.3635, 0.0241, 0.6607], ["O", 0.5889, 0.25, 0.3365], ["O", 0.24, 0.5913, 0.0137], ["O", 0.0535, 0.2884, 0.4933], ["O", 0.2319, 0.4525, 0.5813], ["O", 0.4432, 0.2823, 0.9656], ["Y", 0.3072, 0.7385, 0.6056], ["Y", 0.4131, 0.9072, 0.9256], ["Zr", 0.1203, 0.8012, 0.3436], ["Y", 0.6137, 0.913, 0.5821], ["O", 0.1919, 0.3373, 0.0087], ["Y", 0.0743, 0.4986, 0.0993], ["O", 0.7024, 0.3873, 0.9372], ["O", 0.2242, 0.8829, 0.6711], ["O", 0.437, 0.1295, 0.5201], ["O", 0.092, 0.0695, 0.9239], ["O", 0.1456, 0.6424, 0.7227], ["Y", 0.6435, 0.9415, 0.1172], ["O", 0.7453, 0.9136, 0.7361], ["Zr", 0.4934, 0.1778, 0.1253], ["O", 0.4781, 0.3674, 0.5182]]}, "run_times": ["r²SCAN and HSE06 on the channel's crystal in our DFT code (8 atoms): 26 s on 16 vCPUs (Intel Xeon).", "melt, quench and vibrations of the glass with PET-MAD, 6 runs (100 atoms): 1,414 to 1,990 s each on 4 vCPUs (AMD EPYC).", "r²SCAN relaxation of the glass in our DFT code, 6 runs (100 atoms): 198 to 527 s each on 16 vCPUs (AMD EPYC, Intel Xeon).", "levels of the glass in our DFT code, once with HSE06 and twice with dielectric-dependent PBE0, 6 runs (100 atoms): 188 to 588 s each on 16 vCPUs (AMD EPYC, Intel Xeon).", "melt and quench of the insulator on the channel with PET-MAD, 10 runs (212 atoms): 784 to 1,228 s each on 16 vCPUs (AMD EPYC, Intel Xeon).", "r²SCAN relaxation of the stack in our DFT code, 10 runs (212 atoms): 115 to 446 s each on 16 vCPUs (AMD EPYC, Intel Xeon)."]}